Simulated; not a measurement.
{"conductor": "Al3Hf (D022)", "space_group": "I4/mmm (139)", "shape": "a free-standing wire along [100]", "atoms_in_the_bare_cut's_repeat": "Al9Hf3", "nominal_diameter_nm_at_r²SCAN's_lattice": 0.81, "series": ["The wires of Al3Hf (D022) along [100]", "Conductors' bare wires of about 0.8 nm in diameter"], "about": "The ballistic conductance counts the channels that are open along the current, with the atoms at rest. It's the most that this perfect periodic structure could pass, with ideal contacts, and isn't a resistivity: a real line conducts far less once it's longer than a mean free path, and roughness can scatter its surface's states most.", "method": "Plane-wave PAW DFT in VASP, in r²SCAN, PBEsol, RPBE and PBEsol+SOC, at 450 eV, with the datasets Al and Hf_pv, about 11 Å of vacuum and no dipole correction. The structure is r²SCAN's, and in PBEsol and RPBE it's scaled evenly to that method's own bulk volume, without being relaxed again. PBEsol+SOC adds spin–orbit coupling to PBEsol's converged potential, without further self-consistency. The self-consistent run, which gives the work function, has a Gaussian smearing of 0.06 eV, and k-points that span 60 Å or more. In its fixed potential we took the bands and their slopes at 68 k-points in r²SCAN, on a mesh that is 4 times as fine near the Fermi level. Our own script then continued each level linearly across its cell of that mesh, found the chemical potential at 300 K, and averaged the number of open channels over the electrons' energies. The bulk's values are calculated likewise, along the same direction. The nominal diameter and cross-section are those of a cylinder that holds the conductor's atoms at the bulk's mean volume for an atom. The excess energy is at 0 K, over as much of the bulk crystal as its atoms make. 1 fΩ m² is 10⁻¹⁵ Ω m², and one quantum is 77.5 µS.", "structure_found_by": "Of the round cuts of about this diameter through the crystal, we took the one that breaks the fewest bonds for its girth and keeps near the formula, by a count of bonds and not by DFT. It keeps r²SCAN's bulk lattice along its axis, in the shortest repeat. PBEsol relaxed all its atoms, both as cut and from a shaken start with no symmetry. The shaken one ended no lower, to within 5 meV, so r²SCAN then relaxed the other. Longer repeats and other packings weren't searched, so it needn't be the lowest form, and a real wire might reconstruct or break up. r²SCAN's relaxation has 0.1 eV of smearing, and k-points that span 80 Å or more. With those it also tried a start with parallel moments and one with mixed signs. No moment of 0.1 μB stayed that lowers the cell by 3 meV. r²SCAN's final run at that structure had no spin and a conductance along [100] of 0.795 per fΩ m². Another start ended 3 meV lower, with a largest moment of 0.20 μB and a conductance along [100] of 0.631 per fΩ m². On k-points that span 150 Å, a new start gained 0.7 meV at best. We then relaxed it once more, from that other start, with those k-points and the final run's smearing, and with each stage taking the last one's density. It then lay 3 meV below the first of those two states. The results are all at this last structure, where the other methods start from its moments, and take a start from larger ones only if it ends over 3 meV lower. Another magnetic order may be lower still.", "tests": "Our sums gave free electrons' exact conductance within 1% in one, two and three dimensions, but they can miscount at a node or a small gap, usually upwards, unless the mesh there is very fine. Several metals' bulk conductances are within about 1% of those that a second code, our DFT code, gave by another method, and CoSi's and CuAl2's within 3%. A finer mesh moved most tested bulks' by at most about 1%. In six wires, of Cu, Ru, Mo, NiAl, CoSi and NbAs, a cutoff of 600 eV, 5 Å more vacuum or denser k-points in the self-consistent run moved r²SCAN's conductance by at most 1.3%, its excess energy by 0.2% and its work function by 0.09 eV (2%). Two other settings matter more. ", "lab_check": "The conductance hasn't been checked against measurements. The work functions missed our check, on 24 clean faces of ten elements, in films of 1.5 nm or more, against Derry, Kern and Worth's recommended values (as arXiv:1902.07811 quotes them). On average r²SCAN's were 0.28 eV (5.9%) off, PBEsol's 0.20 eV (4.2%) and RPBE's 0.41 eV (8.7%), mostly too low, where our mark was 5%. Their changes between faces were 38 to 43% off, against a mark of 35%, though about 89% had the right sign.", "doubts": ["Some of these results are doubtful; see the notes after them."], "results": {"r²SCAN": {"ballistic_conductance_along": {"[100]": {"in_quanta_of_2e2_over_h": 3.9, "per_area_of_the_cross_section_per_fOhm_m2": 0.581, "the_bulk's_per_fOhm_m2": 0.521, "over_the_bulk's": 1.12, "quanta_with_the_chemical_potential_shifted_by_eV": {"-0.2": 3.82, "-0.1": 4.34, "+0.1": 3.3, "+0.2": 3.18}, "percent_in_the_up_spin": 36, "conductivity_over_the_bulk's_if_all_states_had_one_lifetime": 0.768}}, "density_of_states_at_the_chemical_potential_per_eV_and_atom_of_the_conductor": 0.515, "the_bulk's_density_of_states": 0.289, "work_function_eV": 3.9, "excess_energy_eV_per_atom": 1.119, "excess_energy_per_nominal_surface_J_m2": 2.15, "moments_in_the_atoms'_spheres_muB": {"least": -0.01, "most": 0.24, "sum": 0.3}}, "PBEsol": {"lengths_scaled_by": 0.999, "ballistic_conductance_along": {"[100]": {"in_quanta_of_2e2_over_h": 5.19, "per_area_of_the_cross_section_per_fOhm_m2": 0.774, "the_bulk's_per_fOhm_m2": 0.521, "over_the_bulk's": 1.49, "quanta_with_the_chemical_potential_shifted_by_eV": {"-0.2": 3.93, "-0.1": 4.08, "+0.1": 3.48, "+0.2": 3.97}, "conductivity_over_the_bulk's_if_all_states_had_one_lifetime": 0.952}}, "density_of_states_at_the_chemical_potential_per_eV_and_atom_of_the_conductor": 0.696, "the_bulk's_density_of_states": 0.31, "work_function_eV": 3.92, "excess_energy_eV_per_atom": 1.132, "excess_energy_per_nominal_surface_J_m2": 2.18, "moments_in_the_atoms'_spheres_muB": "none"}, "RPBE": {"lengths_scaled_by": 1.0134, "ballistic_conductance_along": {"[100]": {"in_quanta_of_2e2_over_h": 5.41, "per_area_of_the_cross_section_per_fOhm_m2": 0.784, "the_bulk's_per_fOhm_m2": 0.51, "over_the_bulk's": 1.54, "quanta_with_the_chemical_potential_shifted_by_eV": {"-0.2": 3.79, "-0.1": 4.33, "+0.1": 3.6, "+0.2": 3.97}, "conductivity_over_the_bulk's_if_all_states_had_one_lifetime": 1.0}}, "density_of_states_at_the_chemical_potential_per_eV_and_atom_of_the_conductor": 0.693, "the_bulk's_density_of_states": 0.316, "work_function_eV": 3.8, "excess_energy_eV_per_atom": 0.974, "excess_energy_per_nominal_surface_J_m2": 1.82, "moments_in_the_atoms'_spheres_muB": "none"}, "PBEsol+SOC": {"lengths_scaled_by": 0.999, "ballistic_conductance_along": {"[100]": {"in_quanta_of_2e2_over_h": 5.0, "per_area_of_the_cross_section_per_fOhm_m2": 0.746, "the_bulk's_per_fOhm_m2": 0.514, "over_the_bulk's": 1.45, "quanta_with_the_chemical_potential_shifted_by_eV": {"-0.2": 3.84, "-0.1": 4.0, "+0.1": 3.41, "+0.2": 3.79}, "conductivity_over_the_bulk's_if_all_states_had_one_lifetime": 0.906}}, "density_of_states_at_the_chemical_potential_per_eV_and_atom_of_the_conductor": 0.701, "the_bulk's_density_of_states": 0.309}}, "agreement_on_the_conductance_per_area": {"[100]": {"range_across_methods_as_percent_of_their_mean": 28, "it_is": "above the bulk's in every method"}}, "inside_the_wire": {"about": "In r²SCAN. The shares of the conductance along [100] weigh each state by its projections on the atoms' spheres, which favour d orbitals.", "a_bond_joins_atoms_of_the_ideal_cut_within_A": 3.33, "percent_of_the_bulk's_bonds_lost": 36, "mean_change_in_a_bond's_length_percent": -2.3, "widest_distance_across_between_nuclei_A": 6.5, "percent_of_atoms_that_lost_a_bond": 100, "percent_of_the_conductance_on_those": 100}, "structure_in_r²SCAN": {"repeat_A": [[3.919, 0.0, 0.0]], "currents'_directions": {"[100]": [1.0, 0.0, 0.0]}, "atoms_A": [["Al", 1.959, 3.563, 8.741], ["Hf", 0.0, 3.367, 6.586], ["Al", 0.0, 5.486, 8.739], ["Al", 1.959, 5.472, 6.694], ["Al", 0.0, 1.444, 8.84], ["Al", 1.959, 1.364, 7.102], ["Al", 0.0, 3.466, 10.609], ["Al", 1.959, 3.699, 4.602], ["Al", 1.959, 7.346, 8.807], ["Hf", 0.0, 7.464, 6.695], ["Hf", 1.959, 5.475, 10.896], ["Al", 0.0, 5.555, 4.699]], "their_moments_muB": [0.01, -0.01, 0.0, 0.0, 0.0, 0.02, 0.0, 0.01, 0.0, 0.24, 0.03, 0.0]}, "notes_on_the_results": {"doubts": ["It has moments in r²SCAN, unlike the bulk in these runs. r²SCAN tends to overestimate a metal's moments, so they may be too large or spurious.", "The methods differ by over half on the largest moment, which is part of their spread.", "In r²SCAN two starts ended in different states of the spins, and this is the lowest that we found."]}, "run_times": ["r²SCAN relaxation of a bulk crystal, in VASP, 2 runs (4 atoms): 52 to 136 s each on 16 vCPUs (AMD EPYC).", "r²SCAN bands of a bulk crystal, in VASP (4 atoms): 878 s on 32 vCPUs (AMD EPYC).", "PBEsol relaxation of a bulk crystal, in VASP, 2 runs (4 atoms): 27 to 42 s each on 16 vCPUs (AMD EPYC, Intel Xeon).", "PBEsol bands of a bulk crystal, in VASP (4 atoms): 510 s on 32 vCPUs (AMD EPYC).", "RPBE relaxation of a bulk crystal, in VASP, 2 runs (4 atoms): 23 to 39 s each on 16 vCPUs (AMD EPYC, Intel Xeon).", "RPBE bands of a bulk crystal, in VASP (4 atoms): 536 s on 32 vCPUs (AMD EPYC).", "PBEsol bands with spin–orbit coupling of a bulk crystal, in VASP (4 atoms): 1,892 s on 32 vCPUs (AMD EPYC).", "PBEsol relaxation of a wire, in VASP, 2 runs (12 atoms): 77 to 93 s each on 32 vCPUs (Intel Xeon).", "r²SCAN relaxation of a wire, in VASP (12 atoms): 248 s on 32 vCPUs (Intel Xeon).", "r²SCAN single point of a wire, in VASP, 7 runs (12 atoms): 171 to 566 s each on 32 vCPUs (AMD EPYC, Intel Xeon).", "r²SCAN bands of a wire, in VASP, 2 runs (12 atoms): 372 to 3,151 s each on 32 vCPUs (Intel Xeon).", "r²SCAN single point of a bulk crystal, in VASP (4 atoms): 258 s on 16 vCPUs (Intel Xeon).", "PBEsol bands of a wire, in VASP, 2 runs (12 atoms): 169 to 414 s each on 32 vCPUs (AMD EPYC).", "PBEsol single point of a bulk crystal, in VASP (4 atoms): 127 s on 16 vCPUs (AMD EPYC).", "RPBE bands of a wire, in VASP, 2 runs (12 atoms): 225 to 392 s each on 32 vCPUs (AMD EPYC).", "RPBE single point of a bulk crystal, in VASP (4 atoms): 122 s on 16 vCPUs (AMD EPYC).", "PBEsol bands with spin–orbit coupling of a wire, in VASP, 2 runs (12 atoms): 734 to 885 s each on 32 vCPUs (AMD EPYC).", "r²SCAN relaxation and then bands of a wire, in VASP (12 atoms): 2,006 s on 32 vCPUs (Intel Xeon).", "PBEsol single point of a wire, in VASP (12 atoms): 52 s on 32 vCPUs (Intel Xeon).", "RPBE single point of a wire, in VASP (12 atoms): 65 s on 32 vCPUs (AMD EPYC)."]}